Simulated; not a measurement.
{"formula": "ScInTeSe", "space_group": "R3m", "property": "refractive index and optical absorption", "method": {"name": "r²SCAN+rVV10 by independent particles, moved to HSE06's gap, without excitons, local fields, phonons or spin–orbit coupling", "program": "dft", "known_error": "In our tests on 54 crystals with direct gaps over 1.2 eV, it missed the refractive index measured below the gap by 3% on average, while Abbe numbers were about a quarter too high, and absorption near the edge was often only half the measured."}, "notes": ["If p, d or f levels of Te form a band edge, spin–orbit coupling mixes them, which can brighten a weak or forbidden transition, though not one that parity forbids, and can shrink the spread between polarisations.", "Coordinates of k are in the reciprocal axes of the conventional cell."], "caution": "Some of these results are doubtful; see the notes after them.", "structure": {"cell": {"a": 4.019, "c": 23.873}, "sites": [["Sc", "3a", 0, 0, 0], ["In", "3a", 0, 0, 0.1735], ["Te", "3a", 0, 0, 0.4093], ["Se", "3a", 0, 0, 0.6083]], "relaxed_in": "r²SCAN+rVV10", "starting_structure": "a calculated one from the Alexandria database"}, "values": {"refractive_index_at_long_wavelengths": 3.28, "electronic_permittivity": 10.7, "refractive_index_at_589_nm": 4.12, "refractive_index_at_589_nm_by_polarisation": {"across c": 4.08, "along c": 4.2}, "birefringence_at_long_wavelengths": 0.169, "birefringence_at_589_nm": 0.121, "abbe_number": null, "onset_of_direct_absorption_at_1_per_μm_eV": 1.89, "onset_above_band_gap_eV": 1.6, "onset_of_direct_absorption_at_10_per_μm_eV": 2.33, "direct_absorption_at_589_nm_per_μm": 2.2, "efficiency_of_an_ideal_solar_cell_0.5_μm_thick_by_direct_absorption_percent": 0.8}, "ground_state": {"method": "r²SCAN+rVV10", "program": "dft", "energy_above_hull_meV_per_atom": 78, "magnetic_order": "none"}, "notes_on_the_results": {"notes": ["Every transition is moved up by 0.53 eV, which makes the least direct gap 1.41 eV, as in HSE06. The band gap in HSE06 is 0.28 eV, and without phonons nothing is absorbed between the two.", "The transition across r²SCAN+rVV10's least direct gap, at the zone-boundary point k = (0, 0, 1.5), is weak: its Kane energy 2|p|²/m is 0.07 eV, as a mean over polarisations (0.10 across c and 0.00 along c). That is summed over the 2 transitions within about 0.03 eV of the lowest. The first transition at that point whose mean Kane energy is 1 eV or more lies 0.85 eV higher.", "Direct absorption that is under 1 per μm, but can still matter in a thick piece, begins at the least direct gap of 1.41 eV.", "Some polarisation reaches 1 per μm at 1.85 eV, and at 1.99 eV all of them do, a spread of 0.13 eV. By axis, it is first reached at 1.99 eV across c and 1.85 eV along c.", "Up to 8 eV, the mean ε₂, smoothed by 0.1 eV, has peaks of 17 at 2.8 eV, 17 at 3.7 eV and 17 at 4.2 eV.", "Light of 589 nm lies above the direct gap, so the index there is the real part of a complex one, which we haven't tested and which can change fast with the wavelength. The mean index rises by 1.0283 from 656 to 486 nm, for an Abbe number of 3.0, which doesn't count, since the crystal absorbs at or near those wavelengths.", "Sunlight (AM1.5G) offers 69.0 mA/cm² above the band gap of 0.28 eV, of which a film 500 nm thick on a mirror, with no reflection at its front, absorbs 19.5 by direct transitions. With only the radiative loss of a perfect absorber with that gap, a film's efficiency would be 0.8%. With so indirect a gap a real film also absorbs with a phonon's help, as silicon does, and could be far more efficient.", "Spin–orbit coupling, which is left out, narrows the least direct gap by 0.10 eV, and may move the onsets by as much. A solar cell's efficiency could be far from this one.", "The onsets share the error of HSE06's gap. In our tests on 27 semiconductors to which it gave under 1 eV, HSE06 missed the measured gap by 0.2 eV on average.", "The remaining notes are on the crystal's structure and ground state.", "In r²SCAN+rVV10, a gap as narrow as this crystal's is often half the real one, or less.", "Spin–orbit coupling takes the ground state's density of states at the Fermi level from 0.00 to 0.03 per eV per atom."]}, "run_times": {"this_property": ["HSE06 single point with band energies (4 atoms, 196 k-points, bands at 3 k-points): 28 s on 16 vCPUs (AMD EPYC).", "r²SCAN+rVV10 single point with independent-particle optics (4 atoms, 578 k-points, 289-point k-mesh for the optics, 54 bands, k·p interpolation between the k-points): 33 s on 4 vCPUs (Intel Xeon).", "r²SCAN+rVV10 single point with independent-particle optics (4 atoms, 578 k-points, 1 k-point for the optics, 12 empty bands): 22 s on 4 vCPUs (AMD EPYC).", "Together these used 11 vCPU-minutes."]}}